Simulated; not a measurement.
{"formula": "Cu2ZnSiTe3S", "space_group": "Cm", "property": "point defect", "of": {"defect": "F on S's site"}, "method": {"name": "HSE06 supercell at one k-point, with the atoms held where r²SCAN left them after a search in PBEsol, and corrected for its size", "program": "VASP 6.6.1, with our DFT code for the band gap and the permittivities, our DFT code for the step to the valence-band top, and pydefect 0.10.1 for the correction", "known_error": "Twenty donors' levels were 0.13 eV from measured ones on average, but the eight deeper than 0.1 eV were 0.3 off and the worst 1.2. Any check of this hybrid's levels against measurement, here or in the notes, used r²SCAN's step from the supercell's highest filled level to the valence-band top. None was repeated with the hybrid's own step, which is used here. That step is calculated in our DFT code, and is taken to be the same in VASP."}, "notes": ["Charges from +1 to −1 were calculated, in a supercell of 48 atoms whose images lie 10.8 Å apart. There, at one mean-value k-point, away from Γ, VASP relaxed eleven defect structures with PBEsol, and then, with r²SCAN, the best at each charge that the defect held. A relaxation stops, often at its first step in the second functional, once it is predicted to gain under 4 meV more in the first or 8 meV in the second, and that gain is counted. One that runs out of steps may have up to 50 meV left. The size correction (after Kumagai and Oba) uses a static permittivity of 11.8 to 12.3 by axis.", "Only the nearest neighbours are listed, so longer bonds may be left out.", "The remaining notes are on the crystal's structure and ground state.", "r²SCAN puts Cu's and Ag's filled d levels too high, so such a compound's gap is typically 0.6 to 1.1 eV too narrow, and can close."], "structure": {"cell": {"a": 8.15, "b": 8.236, "c": 7.008, "beta": 124.71}, "sites": [["Cu", "4b", 0, 0.2234, 0], ["Zn", "2a", 0.4683, 0, 0.4627], ["Si", "2a", 0.0046, 0, 0.4626], ["Te", "2a", 0.6222, 0, 0.2084], ["Te", "4b", 0.12, 0.2422, 0.7334], ["S", "2a", 0.1074, 0, 0.2331]], "relaxed_in": "r²SCAN", "starting_structure": "a calculated one from the Open Quantum Materials Database"}, "values": {"host_band_gap_eV": 1.11, "stable_charges": [1, -1], "transition_levels": [{"charges": "+1/-1", "above_valence_band_eV": 0.9, "below_conduction_band_eV": 0.21}]}, "ground_state": {"method": "r²SCAN", "program": "our DFT code", "energy_above_hull_meV_per_atom": 48, "magnetic_order": "none"}, "notes_on_the_results": {"notes": ["VASP then ran HSE06 on three of the defect's structures and on the perfect cell, with the atoms held. Those are the states that were stable in r²SCAN or might become so, and the hybrid hasn't tested any other charge. The valence-band top is the perfect cell's highest level, moved by HSE06's own step from its k-point to the true top, and the gap of 1.1 eV is HSE06's by our DFT code. These values leave out spin–orbit coupling, which narrows the ground state's gap by 0.06 eV. The step from the perfect cell's highest filled level to the valence-band top is 0.37 eV, by two HSE06 runs in our DFT code on r²SCAN's structures: the perfect supercell at its one k-point, and the crystal's own cell on a k-mesh. Having only one k-point shifts that level, usually downwards through the exact exchange, and counting the step from it cancels that error.", "As the Fermi level rises through the gap, the defect's charge goes from +1 to −1. (+1/−1) lies 0.90 eV above the valence-band top and 0.21 eV below the conduction-band bottom. It takes more than one electron at once (negative U), and there the charge 0 lies 0.18 eV higher by a hydrogen-like estimate.", "Counting from the valence-band top, the study from r²SCAN's energies, in the same gap, has (+1/−1) at 0.84 eV.", "At a charge of +1, it has 1 Si at 1.62 Å, where S had 1 Si at 2.20 Å, 2 Cu at 2.28 Å and 1 Zn at 2.42 Å (of which 2 Cu are now 3.38 Å away and 1 Zn is now 3.69 Å away), and lies 0.8 Å off the site, and one Zn atom has moved 0.9 Å away from the defect's site. At a charge of −1, it has 1 Zn at 1.96 Å and 2 Cu at 2.20 to 2.27 Å, where S had 1 Si at 2.20 Å, 2 Cu at 2.28 Å and 1 Zn at 2.42 Å (of which 1 Si is now 3.08 Å away), and lies 1.1 Å off the site, and one Cu atom has moved 1.0 Å towards the defect's site."]}, "run_times": {"this_property": ["Our DFT code, r²SCAN single point (8 atoms, 60 k-points): 8 s on 4 vCPUs (Intel Xeon 6975P-C).", "Our DFT code, HSE06 single point with band energies (8 atoms, 75 k-points, bands at 3 k-points): 1.8 min on 16 vCPUs (AMD EPYC).", "Our DFT code, r²SCAN single point with band energies (8 atoms, 100 k-points, bands at 4 k-points): 17 s on 4 vCPUs (Intel Xeon Platinum 8488C).", "Our DFT code, r²SCAN DFPT Γ-point phonons, permittivity and Born charges with their ground state (8 atoms, 200 k-points, further k-points of its own for the field's response): 2.2 min on 16 vCPUs (AMD EPYC).", "pydefect, finite-size charge corrections, 12 runs: 2 to 3 s each on 4 vCPUs, summing to 26 s.", "Our DFT code, HSE06 single point of the perfect supercell for the step to the valence-band top (48 atoms, 1 k-point): 22 s on 16 vCPUs (Intel Xeon).", "Our DFT code, HSE06 single point with band edges for the step to the valence-band top (8 atoms, 125 k-points): 1.9 min on 16 vCPUs (Intel Xeon).", "Its runs, timed or not, include those on the perfect crystal, and the semilocal search for the defect's structures."]}}